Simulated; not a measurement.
{"material": "amorphous SiO₂/largely crystalline HfO₂ with an oxide layer of 75% Ca and 25% Sr", "family": "dipole layers between amorphous silica and largely crystalline hafnia", "design": {"dopant": "Sr", "codopant": "Ca", "share": 75}, "added_cations_1e14_per_cm2": {"Ca": 5.44, "Sr": 1.81}, "method": "Learned potentials made this structure. NEP89 quenched the two films, and PET-MAD relaxed them, and then, with every mass set to 25 u, melted the middle of the stack at 5000 K, held it at 3200 K for 4.5 ps, cooled it to 1400 K in 9 ps and then to 100 K, and relaxed it. r²SCAN at 500 eV (PAW, Γ point, dipole correction) then relaxed it for up to 12 steps, towards 0.12 eV/Å. Atoms tagged 0 stayed where the potentials put them, and those tagged 2 moved as one body. The undoped stacks' and crystalline oxides' values were calculated beforehand in the DFT code, with the same PAW files. A threshold shift is the vacuum step of a blank, which is the same stack with a layer of HfO₂, less this stack's.", "check_against_measurements": "This method missed its check: for six elements, differences between mean shifts were 0.32 V off, where 0.25 was allowed and predicting no change gives 0.44. That supports a large change's direction, and not its size. The other quantities are unchecked. No measured shift was compared for Ca. Measured with Sr alone, in other stacks: the most negative of five caps of unknown dose (Kirsch et al., Applied Physics Letters, 2008), whose shifts were 0.25 to 0.6 V in size (Sivasubramani et al., VLSI Symposium 2007).", "limits": "There is no silicon channel, gate metal or fixed charge, and the layer was put at the interface by hand. The potentials have no explicit long-range electrostatics. PET-MAD's energies favour large dipoles more than r²SCAN's do, so it probably exaggerates differences between layers. The slab's free faces can set its gap. The melt's height is fixed by an assumed volume for each oxide, which the added thickness mostly repeats.", "note": "This is one small glass. Its step scatters from glass to glass by 0.6 to 1.2 V, depending on the layer, so only the mean of many is a prediction. A state's shares are as the DFT code divides it among the atoms, and another division would give other shares.", "zero_of_the_shifts": "The blank only adds HfO₂ to HfO₂, which should shift nothing, yet its vacuum step lies 0.26 ± 0.05 V from that of the stack with no layer, for an unknown cause. So the zero of these shifts is unsure by about that much, and those from the blank were mostly more negative than the measured ones.", "threshold_shift_of_all_cells_V": {"mean": -0.994, "standard_error": 0.088, "cells": 128, "mean_from_the_stack_with_no_layer": -0.729}, "r2SCAN": {"vacuum_step_hafnia_less_silica_eV": -0.31, "slab_gap_eV": 4.091, "highest_filled_state_shares": {"O": 0.95, "Si": 0.02, "Hf": 0.02, "Sr": 0.0, "Ca": 0.02}, "lowest_empty_state_shares": {"O": 0.39, "Si": 0.0, "Hf": 0.61, "Sr": 0.0, "Ca": 0.0}, "threshold_shift_V": -1.078, "largest_force_left_eV_per_angstrom": 0.084, "dopants": {"Ca": {"effective_coordination_number": 4.78, "oxygen_bond_angstrom": 2.311, "share_of_its_oxygens_on_Si": 0.64, "share_of_its_oxygens_on_Hf": 0.41}, "Sr": {"effective_coordination_number": 6.32, "oxygen_bond_angstrom": 2.584, "share_of_its_oxygens_on_Si": 0.77, "share_of_its_oxygens_on_Hf": 0.31}}, "Si_O_Si_bridges": 42, "oxygens_on_one_Si": 12, "O_O_bonds": 0}, "structure_from_the_learned_potentials": {"cell_angstrom": [10.5, 10.5, 29.0], "elements": "O O O Si O O Si Si O O O O O O Si O O Si Si O O O Si O O Si Si Si Si O O O Si Si O O O O O O O O O Si O Si O O O O O O Si Si Si O Si O Si O Si O O Si O Si Si O O O O O O O Hf O O O Hf O O O Hf O O O O Hf Hf Hf O Hf Hf Hf O Hf Hf O Hf O Hf Hf O O O Hf Hf O O O O O Hf O O O Hf O O O Hf Hf O Hf O Hf Hf O O O O O O O O O Hf O O O O O O O Sr Ca Ca O Ca Ca O O O O Sr O Ca O Ca O", "tags": "0010101110110011100001100000111101010111100011001100110001111111000011002121222112111212221121211121112122122111121222122221211111122211222212121111111111111111", "positions_angstrom": [[1.993, 1.491, 9.081], [4.124, 2.274, 7.684], [1.698, 9.682, 12.254], [9.264, 4.665, 6.16], [8.581, 8.697, 10.046], [5.684, 2.677, 5.653], [4.985, 9.827, 9.7], [2.52, 3.12, 11.407], [8.352, 0.669, 10.658], [8.797, 4.752, 7.714], [8.017, 8.6, 14.65], [0.656, 5.561, 9.553], [2.145, 7.383, 8.144], [10.11, 0.345, 8.836], [7.674, 5.165, 11.43], [9.98, 8.579, 12.846], [3.41, 3.359, 10.054], [0.971, 0.713, 8.074], [4.201, 2.12, 6.078], [4.209, 0.537, 5.716], [8.827, 8.846, 6.169], [2.339, 4.947, 14.922], [8.726, 10.182, 9.397], [0.707, 1.694, 6.791], [6.186, 9.282, 6.149], [2.077, 8.446, 6.912], [9.853, 7.606, 6.479], [4.667, 9.713, 6.537], [6.923, 0.431, 11.533], [6.953, 9.333, 11.985], [7.13, 4.644, 12.812], [7.103, 4.55, 9.937], [0.854, 7.152, 9.109], [3.577, 4.684, 13.87], [7.365, 2.613, 7.783], [2.808, 4.299, 12.426], [4.688, 10.034, 8.126], [3.641, 9.848, 10.597], [9.352, 5.047, 11.427], [0.83, 8.001, 10.489], [4.132, 10.168, 13.288], [10.065, 7.369, 8.106], [2.804, 2.816, 5.505], [7.881, 3.848, 8.701], [5.852, 0.57, 10.307], [9.894, 1.738, 14.8], [1.689, 9.894, 7.516], [1.978, 3.761, 7.782], [0.915, 3.343, 10.991], [7.316, 6.761, 11.349], [3.549, 8.567, 6.236], [7.71, 10.076, 8.173], [3.172, 10.431, 12.076], [10.329, 4.365, 10.284], [2.926, 2.761, 8.651], [8.186, 3.61, 5.487], [1.425, 3.113, 6.397], [5.874, 8.45, 9.837], [9.53, 9.059, 14.404], [2.646, 1.551, 11.888], [7.186, 8.241, 10.793], [0.271, 2.595, 13.719], [6.787, 1.269, 12.827], [0.923, 8.197, 12.156], [9.304, 6.249, 5.743], [7.235, 2.443, 6.161], [7.643, 9.903, 6.562], [7.726, 0.898, 5.871], [9.303, 3.332, 9.526], [1.529, 6.997, 12.982], [0.268, 4.088, 5.826], [0.856, 7.983, 5.928], [8.285, 4.903, 23.461], [9.414, 8.424, 19.911], [1.741, 3.15, 23.085], [9.433, 3.069, 17.95], [8.283, 1.404, 23.456], [0.27, 10.152, 21.699], [9.656, 8.401, 21.986], [1.704, 1.402, 19.544], [4.187, 1.497, 19.816], [0.268, 3.153, 21.698], [5.322, 8.224, 17.902], [8.46, 2.384, 15.054], [9.054, 4.929, 19.736], [2.992, 10.158, 21.502], [4.174, 8.32, 19.791], [1.742, 10.152, 23.087], [1.742, 6.65, 23.081], [6.992, 6.651, 23.088], [4.05, 3.131, 17.651], [2.787, 3.223, 19.364], [4.408, 8.403, 21.983], [2.876, 10.151, 19.312], [3.036, 8.403, 23.453], [8.304, 10.137, 19.403], [8.176, 6.829, 19.362], [5.373, 8.261, 15.94], [6.989, 3.151, 23.085], [1.617, 10.187, 17.658], [8.156, 2.986, 19.433], [0.233, 5.036, 17.821], [0.593, 1.402, 23.513], [7.022, 1.174, 19.131], [3.036, 4.901, 23.451], [9.656, 1.402, 21.986], [0.319, 1.397, 18.05], [5.845, 8.405, 23.513], [5.518, 3.15, 21.695], [1.454, 3.243, 17.762], [9.484, 1.392, 19.881], [0.414, 1.536, 16.044], [5.404, 1.543, 17.935], [2.994, 6.653, 21.497], [3.995, 6.617, 17.678], [5.52, 6.653, 21.699], [4.403, 1.401, 21.985], [0.595, 4.904, 23.511], [6.448, 6.327, 18.518], [8.244, 10.152, 21.502], [6.991, 10.152, 23.085], [9.654, 4.902, 21.986], [8.286, 8.402, 23.459], [5.232, 4.918, 17.702], [0.595, 8.399, 23.512], [2.716, 6.672, 19.319], [0.325, 8.489, 17.667], [4.184, 3.272, 14.334], [9.429, 6.806, 17.858], [1.577, 4.992, 19.548], [5.885, 1.323, 16.095], [8.242, 6.652, 21.503], [0.27, 6.651, 21.691], [5.844, 4.901, 23.51], [7.069, 8.705, 18.814], [10.176, 4.902, 15.964], [4.407, 4.901, 21.981], [5.842, 1.401, 23.512], [2.989, 3.147, 21.498], [3.035, 1.403, 23.461], [4.167, 4.861, 19.765], [8.24, 3.155, 21.501], [1.638, 8.416, 19.398], [5.522, 10.153, 21.693], [0.031, 1.054, 11.913], [0.399, 4.974, 13.791], [2.412, 2.776, 15.701], [9.673, 0.213, 14.149], [8.167, 4.043, 16.357], [6.09, 10.1, 14.59], [4.472, 10.152, 17.97], [4.438, 6.03, 13.794], [0.103, 8.583, 15.588], [1.447, 6.7, 17.52], [2.86, 7.405, 15.119], [6.175, 4.98, 15.976], [6.339, 2.922, 14.201], [9.541, 10.182, 17.855], [6.45, 6.68, 14.467], [6.621, 3.5, 18.273]]}, "structure_after_r2SCAN": {"cell_angstrom": [10.5, 10.5, 29.0], "elements": "O O O Si O O Si Si O O O O O O Si O O Si Si O O O Si O O Si Si Si Si O O O Si Si O O O O O O O O O Si O Si O O O O O O Si Si Si O Si O Si O Si O O Si O Si Si O O O O O O O Hf O O O Hf O O O Hf O O O O Hf Hf Hf O Hf Hf Hf O Hf Hf O Hf O Hf Hf O O O Hf Hf O O O O O Hf O O O Hf O O O Hf Hf O Hf O Hf Hf O O O O O O O O O Hf O O O O O O O Sr Ca Ca O Ca Ca O O O O Sr O Ca O Ca O", "tags": "0010101110110011100001100000111101010111100011001100110001111111000011002121222112111212221121211121112122122111121222122221211111122211222212121111111111111111", "positions_angstrom": [[1.993, 1.491, 9.081], [4.124, 2.274, 7.684], [1.674, 9.82, 12.168], [9.264, 4.665, 6.16], [8.578, 8.726, 10.043], [5.684, 2.677, 5.653], [4.972, 9.869, 9.694], [2.517, 3.223, 11.357], [8.33, 0.722, 10.599], [8.797, 4.752, 7.714], [8.023, 8.817, 14.53], [0.68, 5.572, 9.52], [2.145, 7.383, 8.144], [10.11, 0.345, 8.836], [7.69, 5.243, 11.374], [9.941, 8.778, 12.695], [3.449, 3.392, 10.022], [0.971, 0.713, 8.074], [4.201, 2.12, 6.078], [4.209, 0.537, 5.716], [8.827, 8.846, 6.169], [2.414, 5.155, 14.781], [8.724, 10.199, 9.386], [0.707, 1.694, 6.791], [6.186, 9.282, 6.149], [2.077, 8.446, 6.912], [9.853, 7.606, 6.479], [4.667, 9.713, 6.537], [6.91, 0.512, 11.467], [6.927, 9.421, 11.941], [7.18, 4.74, 12.766], [7.105, 4.607, 9.902], [0.854, 7.152, 9.109], [3.583, 4.926, 13.653], [7.365, 2.613, 7.783], [2.688, 4.506, 12.277], [4.688, 10.034, 8.126], [3.62, 9.932, 10.564], [9.36, 5.142, 11.325], [0.814, 8.077, 10.426], [4.108, 10.263, 13.235], [10.065, 7.369, 8.106], [2.804, 2.816, 5.505], [7.881, 3.848, 8.701], [5.837, 0.63, 10.248], [9.872, 1.982, 14.574], [1.689, 9.894, 7.516], [1.978, 3.761, 7.782], [0.938, 3.369, 10.851], [7.296, 6.831, 11.339], [3.549, 8.567, 6.236], [7.71, 10.076, 8.173], [3.154, 10.546, 12.028], [10.326, 4.388, 10.228], [2.926, 2.761, 8.651], [8.186, 3.61, 5.487], [1.425, 3.113, 6.397], [5.85, 8.488, 9.836], [9.522, 9.29, 14.257], [2.656, 1.67, 11.872], [7.172, 8.305, 10.775], [0.149, 2.822, 13.416], [6.763, 1.392, 12.727], [0.889, 8.351, 12.071], [9.304, 6.249, 5.743], [7.235, 2.443, 6.161], [7.643, 9.903, 6.562], [7.726, 0.898, 5.871], [9.288, 3.327, 9.523], [1.493, 7.164, 12.902], [0.268, 4.088, 5.826], [0.856, 7.983, 5.928], [8.314, 5.237, 23.137], [9.476, 8.756, 19.546], [1.77, 3.484, 22.761], [9.446, 3.407, 17.626], [8.312, 1.738, 23.132], [0.298, 10.486, 21.375], [9.685, 8.735, 21.662], [1.732, 1.728, 19.248], [4.215, 1.824, 19.509], [0.296, 3.487, 21.374], [5.343, 8.51, 17.639], [8.453, 2.601, 14.934], [9.105, 5.26, 19.412], [3.021, 10.492, 21.178], [4.2, 8.627, 19.483], [1.771, 10.485, 22.763], [1.771, 6.984, 22.756], [7.021, 6.985, 22.764], [4.064, 3.432, 17.351], [2.799, 3.541, 19.061], [4.437, 8.737, 21.659], [2.9, 10.469, 19.009], [3.065, 8.737, 23.129], [8.324, 10.469, 19.08], [8.189, 7.156, 19.042], [5.365, 8.489, 15.686], [7.017, 3.484, 22.761], [1.622, 10.501, 17.396], [8.187, 3.316, 19.111], [0.24, 5.342, 17.554], [0.622, 1.736, 23.189], [7.057, 1.504, 18.833], [3.065, 5.234, 23.127], [9.684, 1.735, 21.662], [0.338, 1.72, 17.759], [5.874, 8.739, 23.189], [5.547, 3.484, 21.371], [1.47, 3.556, 17.471], [9.517, 1.722, 19.554], [0.476, 1.83, 15.751], [5.426, 1.86, 17.683], [3.023, 6.987, 21.173], [3.994, 6.916, 17.383], [5.549, 6.987, 21.375], [4.432, 1.734, 21.661], [0.624, 5.238, 23.187], [6.459, 6.646, 18.21], [8.272, 10.486, 21.178], [7.02, 10.485, 22.761], [9.683, 5.236, 21.662], [8.315, 8.735, 23.135], [5.234, 5.223, 17.419], [0.624, 8.733, 23.188], [2.73, 6.982, 19.026], [0.306, 8.801, 17.478], [4.204, 3.496, 14.024], [9.419, 7.106, 17.538], [1.595, 5.3, 19.263], [5.839, 1.584, 15.844], [8.271, 6.985, 21.179], [0.299, 6.985, 21.367], [5.872, 5.235, 23.186], [7.103, 9.02, 18.508], [10.199, 5.218, 15.691], [4.436, 5.235, 21.657], [5.871, 1.735, 23.188], [3.018, 3.481, 21.174], [3.063, 1.737, 23.137], [4.19, 5.184, 19.452], [8.269, 3.489, 21.177], [1.668, 8.739, 19.139], [5.551, 10.486, 21.368], [0.024, 1.163, 11.738], [0.463, 5.167, 13.605], [2.529, 2.974, 15.493], [9.64, 0.438, 13.965], [8.187, 4.415, 16.035], [6.106, 10.295, 14.465], [4.5, 10.456, 17.694], [4.41, 6.279, 13.496], [0.138, 8.857, 15.388], [1.448, 7.024, 17.276], [2.851, 7.654, 14.969], [6.14, 5.259, 15.686], [6.33, 3.071, 14.072], [9.536, 10.526, 17.524], [6.414, 6.936, 14.194], [6.632, 3.825, 17.985]]}, "run_times": ["melt and quench of 2 cells with the learned potential PET-MAD, 64 runs (160 atoms): 1,913 to 5,039 s each on 4 vCPUs (AMD EPYC, Intel Xeon).", "r²SCAN relaxation, 128 runs (160 atoms): 140 to 830 s each on 16 vCPUs (AMD EPYC, Intel Xeon).", "HSE06 single point, 4 runs (160 atoms): 437 to 638 s each on 16 vCPUs (AMD EPYC)."]}